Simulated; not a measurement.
{"formula": "MgAlF5·2H2O", "space_group": "Imma", "property": "relaxed structure and formation energy", "method": {"name": "r²SCAN", "program": "dft", "known_error": "On oxides and halides in our tests, it missed measured formation enthalpies by 0.07 eV per atom and volumes by 1% on average. Its competing phases and elements may have used one too. Put on one zero, their energies agreed within 0.13 meV per atom in nine of ten, but about one magnetic run in fifty ended in another state."}, "notes": ["The hull is built from a list of measured and predicted phases of these elements, in the same method. Most of those were relaxed by a learned potential and then loosely by DFT, which in a few left the potential's cell as it was.", "The formation energy leaves out zero-point energy, which matters with so much hydrogen.", "A label such as F1 counts that element's sites, in the structure's order.", "Our list of phases has no other structure of this formula, so none was compared.", "The gap in r²SCAN is typically 20 to 30% too narrow, by our tests."], "values": {"formation_energy_eV_per_atom": -2.566, "energy_above_hull_meV_per_atom": 0, "cohesive_energy_eV_per_atom": 4.47, "band_gap_eV": 6.89, "gap_is_direct": false, "least_direct_gap_eV": 7.01, "density_g_per_cm3": 2.54, "volume_Å3_per_atom": 9.16, "magnetic_order": "none", "dimensions_of_bonding": 3, "is_polar": false, "nearest_neighbours_Å": {"O–H": 0.97, "Al–F": 1.8, "Mg–F": 1.99}, "neighbours": {"Mg": "4 F at 1.99 Å and 2 O at 2.06 Å [MgF₄O₂ octahedron, angles 86 to 94°]", "Al": "6 F (4 at 1.80 and 2 at 1.84 Å) [AlF₆ octahedron]", "O": "2 H at 0.97 Å (105° apart) and 1 Mg at 2.06 Å", "H": "1 O at 0.97 Å, facing 1 F at 1.83 Å (O–H···F 174°)", "F1": "2 Al at 1.84 Å (149° apart)", "F2": "1 Al at 1.80 Å and 1 Mg at 1.99 Å"}, "shortest_distances_of_other_pairs_Å": {"Mg–Al": 3.52, "Al–Al": 3.55}, "lowest_mixture_of_other_formulas": [{"formula": "AlF3·3H2O", "space_group": "Pc", "share_of_atoms": 0.667, "formation_energy_eV_per_atom": -1.924, "structure_is_from": "our own calculations"}, {"formula": "MgF2", "space_group": "P4_2/mnm", "share_of_atoms": 0.231, "formation_energy_eV_per_atom": -3.835, "structure_is_from": "the Materials Project"}, {"formula": "AlF3", "space_group": "R-3c", "share_of_atoms": 0.103, "formation_energy_eV_per_atom": -3.87, "structure_is_from": "the Materials Project"}], "energy_above_that_mixture_meV_per_atom": -2}, "measured": ["Measured at an unlisted temperature: a = 7.064 Å, b = 10.131 Å and c = 6.774 Å (Monatshefte für Chemie 132, 769, 2001; COD 1536316). The relaxed volume is 1.7% smaller. In the measured cell, the relaxed fractional coordinates put every atom but H within 0.15 Å of its measured place, and every H within 0.21 Å. A measured place of H is often rough, above all where it was found with X-rays, which hardly see H and put it too near the atom that it is bonded to.", "Measured: volume 9.32 Å³/atom (diffraction)."], "structure": {"cell": {"a": 7.101, "b": 10.251, "c": 6.545}, "sites": [["Mg", "4a", 0, 0, 0], ["Al", "4c", 0.25, 0.25, 0.25], ["O", "8h", 0, 0.0722, 0.7062], ["H", "16j", 0.1081, 0.0927, 0.6216], ["F", "4e", 0, 0.25, 0.324], ["F", "16j", 0.2044, 0.1259, 0.0625]], "relaxed_in": "r²SCAN", "before_relaxation": {"source": "a measured one from the Crystallography Open Database", "space_group": "Imma", "cell": {"a": 7.064, "b": 10.131, "c": 6.774}, "sites": [["Mg", "4a", 0, 0, 0], ["Al", "4c", 0.25, 0.25, 0.25], ["O", "8h", 0, 0.0839, 0.7185], ["H", "16j", 0.094, 0.103, 0.643], ["F", "4e", 0, 0.25, 0.3256], ["F", "16j", 0.2023, 0.1251, 0.0703]]}}, "notes_on_the_results": {"notes": ["DFT reaches this structure both by itself and after a learned potential has taken the relaxation's first steps. No distortion of lower symmetry was looked for, except any that an order of spins or orbitals brings, so the crystal may be unstable against one.", "Through its 2 O and 4 F, Mg shares corners with 4 Al. Through its 6 F, Al shares corners with 4 Mg and 2 Al (Al–F–Al 149°).", "The formation energy is relative to hcp Mg, fcc Al, O₂ molecules, H₂ molecules and F₂ molecules.", "The relaxed crystal is itself among the listed phases, one from the Materials Project, and the Materials Project or the COD lists a sample in its space group.", "No moments survive from a start with parallel spins.", "The band gap is indirect, from the zone-boundary point k = (0, 1, 0) to Γ. The least direct gap lies at Γ. Here k is in the reciprocal axes of the conventional cell."]}, "run_times": {"relaxation_and_ground_state": ["The learned potential PET-MAD, first guess at the structure, which DFT may not use (26 atoms): 12 s on 4 vCPUs (AMD EPYC).", "r²SCAN single point, 2 runs (26 atoms, 48 k-points, spin-polarised): 11 s each on 4 vCPUs (AMD EPYC).", "r²SCAN single point (26 atoms, 192 k-points): 6 s on 16 vCPUs (AMD EPYC).", "r²SCAN relaxation (26 atoms, 48 k-points, 5 steps): 6 s on 16 vCPUs (AMD EPYC).", "r²SCAN relaxation (26 atoms, 3×3×3 k-mesh, 7 steps): 11 s on 4 vCPUs (AMD EPYC).", "r²SCAN single point with band energies (26 atoms, 48 k-points, bands at 65 k-points): 9 s on 16 vCPUs (AMD EPYC).", "r²SCAN single point with band energies (26 atoms, 48 k-points, bands at 8 k-points): 9 s on 4 vCPUs (AMD EPYC).", "Together these used 9.2 vCPU-minutes."]}}